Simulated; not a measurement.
{"formula": "Na6CoCl8", "space_group": "R-3m", "property": "refractive index and optical absorption", "method": {"name": "r²SCAN+U by independent particles, moved to HSE06's gap, without excitons, local fields, phonons or spin–orbit coupling", "program": "dft", "known_error": "We have no test on magnets, and in our tests on 54 other crystals with direct gaps over 1.2 eV, it missed the refractive index measured below the gap by 3% on average."}, "notes": ["In a magnet one shift for all transitions is crude, and those within an ion's own shell, which colour many such crystals, are missing.", "The onsets share the error of HSE06's gap. In our tests on 44 magnetic insulators of 3d metals, HSE06 missed the measured gap, mostly an edge of absorption, by 0.7 eV on average, and was usually too wide.", "The remaining notes are on the crystal's structure and ground state.", "In our tests on five chlorides and bromides, the gap in r²SCAN with a U was up to 1.5 eV too narrow.", "r²SCAN+U can choose the wrong magnetic order, or give one to a crystal that really has none.", "With a U, an order of the d orbitals can distort a crystal far more than it really does."], "caution": "Some of these results are doubtful; see the notes after them.", "structure": {"cell": {"a": 7.878, "c": 19.206}, "sites": [["Na", "9d", 0.5, 0, 0.5], ["Na", "9e", 0.5, 0, 0], ["Co", "3a", 0, 0, 0], ["Cl", "6c", 0, 0, 0.2499], ["Cl", "18h", 0.1497, 0.8503, 0.0745]], "relaxed_in": "r²SCAN+U (U = 2.3 eV on Co)", "starting_structure": "a calculated one, made by putting other elements into a structure from the Materials Project or the Crystallography Open Database and relaxing it with the learned potential PET-OMat"}, "values": {"refractive_index_at_long_wavelengths": 1.6, "electronic_permittivity": 2.56, "refractive_index_at_589_nm": 1.62, "abbe_number": 47, "onset_of_direct_absorption_at_1_per_μm_eV": 5.18, "onset_above_band_gap_eV": 0.55, "onset_of_direct_absorption_at_10_per_μm_eV": 5.91, "direct_absorption_at_589_nm_per_μm": 0, "efficiency_of_an_ideal_solar_cell_0.5_μm_thick_by_direct_absorption_percent": 0.0}, "ground_state": {"method": "r²SCAN+U", "program": "dft", "energy_above_hull_meV_per_atom": 2, "magnetic_order": "antiferromagnetic", "kind_of_order_is_decided_in_this_method": false}, "notes_on_the_results": {"notes": ["Every transition is moved up by 1.09 eV, which makes the least direct gap 4.62 eV, as in HSE06. That is also its band gap.", "The transition across r²SCAN+U's least direct gap is forbidden or nearly so: its Kane energy 2|p|²/m is under 0.01 eV. The first transition at that point whose mean Kane energy is 1 eV or more lies 2.43 eV higher.", "Direct absorption that is under 1 per μm, but can still matter in a thick piece, begins at the least direct gap of 4.62 eV.", "The polarisations' onsets lie close together: their spread, from where one reaches 1 per μm to where all do, is 0.06 eV.", "Up to 12 eV, the mean ε₂, smoothed by 0.1 eV, has peaks of 0.60 at 6.0 eV, 1.2 at 7.7 eV and 4.6 at 10.8 eV.", "The order of its spins splits polarisations that the given structure makes alike, so the spread of the onsets is unsure, and the birefringence may owe something to that order.", "The remaining notes are on the crystal's structure and ground state.", "The crystal's structure is within 0.1 Å of space group Fm-3m.", "The crystal's relaxation began in space group Fm-3m with 15 atoms in the primitive cell, and didn't keep that symmetry.", "The magnetic order is undecided, since the lowest states are too close to rank with confidence. The spins lie 7.9 Å or more apart and hardly couple, so they would be paramagnetic at all but the lowest temperatures."]}, "run_times": {"this_property": ["HSE06 single point with band energies (30 atoms, 8 k-points, bands at 4 k-points, spin-polarised): 2.5 min on 16 vCPUs (Intel Xeon).", "r²SCAN+U single point with independent-particle optics (30 atoms, 64 k-points, 265 bands, k·p interpolation between the k-points, spin-polarised): 78 s on 16 vCPUs (AMD EPYC).", "r²SCAN+U single point with independent-particle optics (30 atoms, 64 k-points, 1 k-point for the optics, 75 empty bands, spin-polarised): 2.6 min on 16 vCPUs (Intel Xeon).", "Together these used 1.7 vCPU-hours."]}}